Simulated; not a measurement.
{"formula": "Bi3InSn2Se8", "space_group": "C2/m", "property": "band gap's change with temperature", "method": {"name": "the non-adiabatic theory of Allen, Heine and Cardona, with r²SCAN's electrons and harmonic phonons from displaced atoms in a supercell", "program": "VASP 6.6.1, with our DFT code for the Born charges, the electronic permittivity and the expansion's effect on the gap; UPET 0.3.1 for the learned potentials; phonopy 4.13.0 to test the phonons; and our own scripts for the force constants, the longest polar waves, Fröhlich's estimate and the expansion", "known_error": "In our tests on tetrahedral group IV, III–V and II–VI semiconductors, 12 slopes near 300 K were typically 12% off measurement, mostly too gentle, and 15 zero-point shifts 40% off (most against the values in Miglio et al., arXiv:2011.12765), mostly too large in size, but other crystals may err far more: in LiH the method missed nearly all of the gap's measured fall from 0 to 300 K."}, "notes": ["The phonons were calculated in one supercell, of 112 atoms and with one wave vector for its electrons, and interpolated to a mesh of 18×18×6, with a correction for longer polar waves.", "The thermal expansion is by the quasi-harmonic approximation to first order, in the learned potential PET-OMAD, on a structure that the potential relaxed and DFT didn't. Its strains are put on the cell that is given, and DFT gives their effect on the gap.", "Such potentials' expansions are typically 10 to 20% off measurement, and sometimes far more, and they often err on which axis expands more.", "With Bi, spin–orbit coupling can change an edge and its shift.", "Each shift, and each change of the cell, is from the static crystal, whose atoms are at rest. A band edge's shift is positive upward in energy. The edges' wave vectors are the ground state's, and a real or warm crystal may order its valleys otherwise. Excitons, spin–orbit coupling and the phonons' anharmonicity are left out.", "The vibrations are calculated without rVV10, in the cell that was relaxed with it.", "The real gap of some compounds of divalent Sn widens with warming. If this is such a crystal, even the slope's sign may be wrong. After our tests, and with our DFT code, this method gave PbTe +0.03 meV/K in all and −0.08 at a fixed lattice, against a measured +0.3 to +0.5 (quoted in arXiv:1809.02643).", "Fröhlich's binding, αħω, is what the field of the polar phonons alone would give a carrier at its band edge, and is only for comparison. Its mass is the square of the mean of √m over directions and over the edge's bands, a polar phonon's energy from the edge.", "A band edge's k is in the reciprocal vectors of the cell that is given.", "The remaining notes are on the crystal's structure and ground state.", "Without spin–orbit coupling, the gap in r²SCAN+rVV10 of a compound of Pb, Bi or Po can be far wider than the real one, as it is in PbTe and Bi₂Te₃.", "With spin–orbit coupling a gap in r²SCAN+rVV10 is usually too narrow, so it needn't be nearer the real one than the gap without."], "caution": "Some of these results are doubtful; see the notes after them.", "structure": {"cell": {"a": 13.636, "b": 4.123, "c": 15.429, "beta": 114.09}, "sites": [["Bi", "2a", 0, 0, 0], ["Bi", "4i", 0.3495, 0, 0.1396], ["In", "2d", 0, 0.5, 0.5], ["Sn", "4i", 0.2819, 0, 0.6428], ["Se", "4i", 0.0028, 0, 0.1918], ["Se", "4i", 0.1184, 0, 0.4648], ["Se", "4i", 0.3354, 0, 0.9365], ["Se", "4i", 0.3397, 0, 0.3209]], "relaxed_in": "r²SCAN+rVV10", "starting_structure": "a calculated one from the Open Quantum Materials Database"}, "values": {"slope_at_300_K_meV_per_K": null, "zero_point_shift_meV": null, "shift_at_300_K_meV": null}, "ground_state": {"method": "r²SCAN+rVV10", "program": "our DFT code", "energy_above_hull_meV_per_atom": 8, "band_gap_eV": 0.47, "band_gap_with_spin_orbit_eV": 0.0, "magnetic_order": "none"}, "notes_on_the_results": {"notes": ["No value is given.", "In r²SCAN a phonon branch is imaginary or nearly so between the wave vectors that were calculated.", "Either the crystal is close to a distortion or the interpolation fails, and harmonic averages can't be trusted.", "Halving that mesh moves the shifts at 0 and 300 K by 22 and 87 meV, and the slope by 0.21 meV/K, which is too much to trust them.", "The run's numbers follow all the same, and may be far off.", "At a fixed lattice, zero-point motion moves the valence edge (at a point near k = (0.67, 0, −0.34)) by +27 meV and the conduction edge (at the zone-boundary point k = (1, 0, 0)) by −19, and so the gap by −46.", "At 300 K these are +70, −60 and −129 meV.", "For comparison, the long-range field of polar phonons alone would bind a hole by 18 meV (α = 0.93, with ⟨√m⟩² = 0.55 electron masses), and an electron by 11 meV (α = 0.6, with ⟨√m⟩² = 0.22 electron masses).", "That is Fröhlich's αħω, with ε∞ = 15.2, ε₀ = 53.8 and a mean polar phonon of 19 meV.", "The phonons' mean energy is 13 meV.", "The atoms' root mean square displacements along one axis at 0 and 300 K are, in pm: Se 4.7 and 13.5; In 4.5 and 14.1; Sn 4.9 and 15.8; Bi 3.9 and 14.5.", "The expansion changes the volume by +0.32% at 0 K and +1.44% at 300 K, by which temperature it has changed a by +0.78%, b by +0.62% and c by +0.26%.", "That would move the gap by −9 meV at 0 K and −28 meV at 300 K, with a slope of −0.084 meV/K.", "A check by a second learned potential gave no usable result.", "At a fixed lattice, the gap changes by −0.342 meV/K near 300 K.", "With that expansion, which is itself unsure, the gap's shifts at 0 and 300 K would be −54 and −158 meV, with a slope of −0.426 meV/K.", "None of these shifts is settled.", "Another valley lies close to the conduction edge, and may shift differently.", "The conduction edge's shift was taken 0.06 Å⁻¹ from it, at the nearest point that the sums' meshes hold, which makes it less sure.", "Some phonons come out imaginary or next to zero from the interpolation, and the imaginary ones are left out.", "In a first supercell, of 70 atoms, a phonon branch came out imaginary or nearly so between the calculated wave vectors, so the run was repeated in one of 112 atoms, whose result this is.", "In the first supercell the gap's shifts at a fixed lattice, at 0 and 300 K, were −45 and −145 meV, with a slope of −0.396 meV/K, and may be far off.", "In VASP's runs for the vibrations, the gap between the wave vectors of the ground state's edges is 0.48 eV before any shift.", "The remaining notes are on the crystal's structure and ground state.", "Spin–orbit coupling takes the ground state's density of states at the Fermi level from 0.00 to 0.03 per eV per atom."]}, "run_times": {"this_property": ["Our DFT code, r²SCAN single point (14 atoms, 135 k-points): 10 s on 16 vCPUs (AMD EPYC).", "Our DFT code, r²SCAN DFPT permittivity and Born charges with their ground state (14 atoms, 135 k-points, 270-point k-mesh for the density and further k-points of its own for the field's response): 10 s on one H100 GPU.", "The learned potential PET-OMAD, relaxation, and quasi-harmonic phonons in supercells (14-atom unit cell): 2.6 min on 4 vCPUs (Intel Xeon).", "Our DFT code, r²SCAN+rVV10 single point, 4 runs (14 atoms, 135 k-points): 7 to 26 s each on 16 vCPUs, summing to 57 s.", "Our DFT code, r²SCAN+rVV10 single point with band energies, 4 runs (14 atoms, 80 k-points, bands at 40 k-points): 13 to 33 s each on 16 vCPUs (Intel Xeon), summing to 83 s.", "Our DFT code, r²SCAN+rVV10 single point with band energies, 4 runs (14 atoms, 80 k-points): from 18 s (bands at 5 k-points) to 53 s (bands at 10 k-points) on 4 vCPUs, summing to 2.2 min.", "The learned potential PET-MAD, relaxation, and quasi-harmonic phonons in supercells (14-atom unit cell): 3.4 min on 4 vCPUs (Intel Xeon).", "The learned potential PET-OMat, relaxation, and quasi-harmonic phonons in supercells (14-atom unit cell): 2.5 min on 4 vCPUs (Intel Xeon)."]}}